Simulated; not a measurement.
{"formula": "Eu3WO6(BO3)", "space_group": "P6_3", "property": "Mössbauer parameters", "of": {"nucleus": "151Eu"}, "method": {"name": "r²SCAN", "program": "dft", "known_error": "In our tests its isomer shifts missed 26 measured ones by 1.3 mm/s on average, of a range of 14."}, "notes": ["The parameters are for atoms at rest. Velocities are for the γ ray of 21.54 keV. The coupling is eQVzz, for the ground level's tabulated quadrupole moment Q of +903 mb (Stone, IAEA, INDC(NDS)-0833, 2021).", "The isomer shift is against EuF₃, from the density at the nucleus by a straight line that is fitted to the measured shifts of 26 sites. It spreads the shifts of Eu(II) about half as widely again as they are measured. For Eu(III) it has held only in oxides and a fluoride. Beside Cl and Br, r²SCAN left that ion partly divalent, and its shift 4 mm/s too low. We haven't compared this nucleus's calculated couplings with measured ones.", "Spin–orbit coupling is left out, which can move the gradients at and beside Eu and W. In our tests it moved some heavy elements' by next to nothing, and Bi's in Bi₂Se₃ by over half.", "The gradients are those of the magnetic state, whose order, uneven filling of the orbitals or slight distortion can give a site a gradient or an asymmetry that the structure's symmetry forbids.", "The line was fitted to shifts from −13.6 to +0.8 mm/s, so one outside that range may be further off.", "The remaining notes are on the crystal's structure and ground state.", "r²SCAN puts Eu's filled 4f levels too high, which narrows the gap of a compound of divalent Eu or closes it, and its volume can be 5% too small. It also binds trivalent Eu too weakly, by about 0.6 eV for each Eu atom beyond its usual error, in our test against measurement.", "Beside the open 4f shell of trivalent Ce, Eu or Yb, the gap in r²SCAN usually opens at the 4f levels, and was 4 to 8 times too narrow in our tests on five oxides.", "r²SCAN can choose the wrong magnetic order, or give one to a crystal that really has none."], "caution": "The crystal's structure or ground state is in some doubt; see the notes after the results.", "values": {"sites": {"Eu": {"isomer_shift_mm_per_s": 0.9, "quadrupole_coupling_mm_per_s": null}}}, "structure": {"cell": {"a": 8.576, "c": 5.391}, "sites": [["Eu", "6c", 0.087, 0.365, 0], ["W", "2b", "1/3", "2/3", 0.5245], ["B", "2a", 0, 0, 0.1513], ["O", "6c", 0.0494, 0.1793, 0.6441], ["O", "6c", 0.1431, 0.6293, 0.7533], ["O", "6c", 0.176, 0.693, 0.3026]], "relaxed_in": "r²SCAN", "starting_structure": "a calculated one from the Materials Project"}, "ground_state": {"method": "r²SCAN", "program": "dft", "energy_above_hull_meV_per_atom": 14, "magnetic_order": "ferromagnetic", "kind_of_order_is_decided_in_this_method": false}, "notes_on_the_results": {"notes": ["At Eu the calculation gives a quadrupole coupling eQVzz of −11.62 mm/s, from Vzz = −9.24 towards a neighbouring O and η = 0.26, with Vzz in 10²¹ V/m².", "No quadrupole coupling is given as a value, since the f shell isn't half full, and this calculation can't be relied on for which of its orbitals are filled.", "No hyperfine field is given, since in our tests at Eu and Gd its contact part was 3 to 8 times the whole measured field.", "The remaining notes are on the crystal's structure and ground state.", "Its Eu has a moment of about 6 μB, which marks it as trivalent, or nearly so. The real trivalent ion has no moment in its ground state, since its orbital moment, which is left out here, cancels its spin. r²SCAN also puts its one empty majority-spin 4f level at or just above the Fermi level, which closes any real gap or makes it far too narrow.", "The magnetic order is undecided, since the lowest states are too close to rank with confidence."]}, "run_times": {"this_property": ["r²SCAN single point with electric field gradients (28 atoms, 252 k-points, spin-polarised): 1.9 min on 16 vCPUs (AMD EPYC)."]}}